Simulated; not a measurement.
{"material": "amorphous ZrO₂", "defect": "interstitial Au", "method": "These results are calculated by density functional theory, in the hybrid HSE06 unless a key names another functional. The film is modelled by 6 periodic cells, with no surface, which were chosen from 12 for a low energy and a wide gap. First the learned potential PET-MAD-S 1.6 quenched them from the melt at about 70 K/ps, with springs to keep hot anions from pairing. r²SCAN then aged each by keeping whichever of over 100 local disturbances lowered it, and r²SCAN+rVV10 relaxed it to zero stress. Plain r²SCAN then relaxed its atoms once more. Each site is a random hollow of a cell. The film only relaxes about the defect, and isn't melted or annealed with it, so an impurity that was there during growth may be bonded otherwise. The search can move the defect by a bond or more, and to another place at each charge. Our plane-wave PAW DFT code relaxed each charge at fixed volume and spin, first in r²SCAN (500 eV) from distorted starts and from the neighbouring charges' structures, and then in HSE06 (450 eV) from the best of those, at Γ. Spin–orbit coupling and zero-point motion are left out. Charged cells have Kumagai and Oba's correction, and vertical levels that of Gake et al., both in our own code, with the film's dielectric constants from perturbation theory in r²SCAN, at Γ in one to three of its cells.", "known_error": "In our tests, mostly on vacancies, H and main-group guests in oxides and nitrides, a site's thermodynamic level in HSE06 moved by 0.05 eV in VASP at the same structures (root mean square), by 0.2 in a cell four times as large, and by 0.2 with 60% more starts, which moved a mean of six sites by 0.1. Most hardly moved, and a few by 1 eV or more. Those starts moved HSE06's vertical levels by 0.4 eV, and formation energies in both HSE06 and r²SCAN by 0.2, apart from two sites in Si₃N₄. Where we compared them, HSE06's gaps of such cells lay from about 1.5 eV under measured ones (SiO₂ and AlN) to about 1 over (Nb₂O₅), so whether a level near an edge is in a real film's gap isn't settled.", "check_against_measurements": "In HSE06, eleven vertical levels in amorphous oxides were 0.9 eV from measured absorption, photoemission and detrapping energies (root mean square), which misses our bar of 0.6, though an absorption also has the attraction that these leave out. The error in a change was 1.2 eV, against 2.1 for predicting none. HSE06's thermodynamic levels in two silicate glasses failed against redox potentials in melts: under 80% of pairs were in order, and changes were worse than predicting none. A melt compensates each charge and these cells don't, and the errors follow the defect's charge, by about 1 eV for each unit.", "definitions": "A level is the Fermi level at which two relaxed charges are equal in energy, whatever barrier lies between them. A vertical level keeps the atoms of its first charge, and has no attraction between electron and hole. Each method's edges are its own highest filled and lowest empty levels of the same cell with nothing added. They can be tail states, and they and the film's own traps can lie on the miscoordinated atoms that a fast quench leaves. U is the level at which a charge gains an electron less that at which it loses one. It is given only at sites where every carrier is on or beside the defect, and the spin on the Au changes in both steps with no bond between anions made or broken, so its mean needn't be the difference of the mean levels. A carrier counts as spread if under about half of it lies in a sphere of 15 atoms' volume. So small a cell can't hold a shallow, hydrogen-like state. A state with no unpaired electron is spin-restricted. Each method has its own state of each charge, which is the lowest that it found, except that one with a spread carrier has to be 0.7 eV lower to count, and one with a carrier trapped elsewhere 0.5 eV. Charges that weren't tried can be lower, as the film itself can trap further carriers. A bond is any contact within 0.45 Å of the covalent radii's sum that no third atom bridges at over 80°. Formation energies have the Fermi level at the method's own valence edge, and exchange atoms with fcc Au. They leave out what the glass itself gained, where undoing the defect shows a gain. If the Au held all the change, its formal valence would be the charge. An atom's spin or share is that in its Voronoi cell.", "charges_tried": ["+3", "+2", "+1", "0", "−1"], "site": "4 of 6", "place_angstrom": [5.95, 3.15, 9.59], "the_host_cells_atoms_by_number_of_bonds_in_r2scan": {"O": {"2": 1, "3": 39, "4": 31, "5": 1}, "Zr": {"5": 1, "6": 10, "7": 18, "8": 6, "9": 1}}, "structure_before_relaxing_made_from_the_r2scan_host": {"lattice_angstrom": [[11.041, -0.107, 0.122], [-0.105, 10.782, 0.028], [0.122, 0.026, 10.953]], "positions_angstrom": {"O1": [5.51, 8.08, 8.32], "O2": [8.86, 9.59, 6.84], "O3": [7.61, 2.28, 3.08], "O4": [1.16, 2.98, 8.62], "O5": [11.15, 0.5, 3.02], "O6": [10.38, 8.75, 3.16], "O7": [1.52, 3.02, 2.98], "O8": [6.47, 6.99, 5.69], "O9": [3.62, 4.67, 4.07], "O10": [1.68, 5.75, 6.64], "O11": [10.13, 2.62, 3.97], "O12": [0.01, 10.02, 5.31], "O13": [8.97, 2.96, 6.81], "O14": [3.44, 6.19, 1.74], "O15": [5.95, 10.81, 1.0], "O16": [10.96, 1.45, 0.61], "O17": [1.36, 7.7, 2.43], "O18": [6.65, 10.37, 7.87], "O19": [3.98, 9.47, 10.57], "O20": [6.3, 4.5, 7.44], "O21": [0.98, 7.93, 10.6], "O22": [0.72, 5.46, 1.34], "O23": [4.55, 5.43, 10.55], "O24": [4.47, 9.23, 6.11], "O25": [5.47, 8.26, 1.84], "O26": [9.02, 11.32, 9.09], "O27": [6.74, 1.75, 6.03], "O28": [7.2, 5.17, 1.77], "O29": [3.93, 6.95, 5.13], "O30": [5.68, 6.32, 3.46], "O31": [2.52, 0.99, 10.52], "O32": [7.64, -1.32, 10.39], "O33": [5.76, 2.84, 0.75], "O34": [9.82, 8.29, 8.94], "O35": [1.56, 7.88, 5.03], "O36": [2.75, 9.08, 8.3], "O37": [1.91, 10.08, 1.52], "O38": [4.08, 3.5, 6.29], "O39": [7.22, 4.72, 9.86], "O40": [0.88, 5.55, 4.19], "O41": [8.94, 8.22, 0.98], "O42": [7.56, 8.13, 3.37], "O43": [6.88, 9.59, 5.28], "O44": [6.84, 4.45, 4.73], "O45": [9.06, 0.79, 5.12], "O46": [0.67, 7.89, 7.31], "O47": [8.34, 10.53, 2.71], "O48": [5.5, -0.41, 3.36], "O49": [9.83, 6.15, 10.54], "O50": [5.21, 0.97, 9.47], "O51": [3.99, 3.34, 8.91], "O52": [4.86, 1.91, 4.15], "O53": [9.47, 3.35, 9.7], "O54": [9.57, 6.08, 2.7], "O55": [1.84, 5.56, 9.3], "O56": [7.26, 2.23, 8.6], "O57": [9.19, 7.46, 5.36], "O58": [6.47, 7.07, 10.67], "O59": [8.13, 1.59, 0.54], "O60": [2.18, 0.72, 4.27], "O61": [10.13, 5.5, 7.65], "O62": [3.83, 1.21, 1.72], "O63": [4.37, 0.84, 7.04], "O64": [9.39, 4.86, 4.84], "O65": [3.43, 8.74, 3.34], "O66": [2.5, 3.34, 0.59], "O67": [1.54, 2.87, 5.88], "O68": [10.7, 0.94, 7.19], "O69": [9.55, 3.51, 1.63], "O70": [7.68, 6.7, 8.24], "O71": [0.52, 10.59, 9.18], "O72": [4.08, 5.98, 7.49], "Zr73": [10.72, 9.62, 7.65], "Zr74": [2.8, 7.58, 6.77], "Zr75": [7.3, 9.25, 1.59], "Zr76": [3.0, 2.78, 4.47], "Zr77": [8.45, 4.33, 8.25], "Zr78": [0.15, 6.69, 9.0], "Zr79": [5.44, 2.51, 7.7], "Zr80": [7.26, 0.61, 10.04], "Zr81": [8.38, 7.53, 10.12], "Zr82": [1.66, 1.44, 1.62], "Zr83": [7.89, 3.7, 0.48], "Zr84": [10.78, 4.38, 3.03], "Zr85": [10.85, 1.71, 9.5], "Zr86": [5.32, 11.05, 5.41], "Zr87": [4.04, 9.83, 1.67], "Zr88": [5.87, 1.57, 2.38], "Zr89": [5.1, 5.24, 5.52], "Zr90": [5.41, 8.26, 4.19], "Zr91": [10.85, 6.29, 5.84], "Zr92": [1.23, 9.45, 3.61], "Zr93": [1.96, 9.71, 10.28], "Zr94": [7.88, 6.15, 3.91], "Zr95": [2.4, 4.1, 7.58], "Zr96": [9.0, 9.47, 4.52], "Zr97": [2.4, 5.25, 0.23], "Zr98": [5.48, 6.19, 1.32], "Zr99": [2.59, 6.54, 3.58], "Zr100": [8.26, 3.01, 4.91], "Zr101": [0.26, 1.38, 5.06], "Zr102": [9.49, 1.45, 2.2], "Zr103": [7.15, 8.35, 7.05], "Zr104": [4.1, 2.28, 10.67], "Zr105": [10.69, 7.28, 1.55], "Zr106": [8.44, 0.9, 7.16], "Zr107": [4.62, 9.93, 8.41], "Zr108": [5.67, 6.0, 8.92], "Au109": [5.95, 3.15, 9.59]}}, "gap_in_hse06_ev": 4.98, "gap_in_r2scan_ev": 3.82, "levels": [{"charges": "+3/+2", "above_valence_edge_in_hse06_ev": 1.94, "below_conduction_edge_in_hse06_ev": 3.03, "above_valence_edge_in_r2scan_ev": 1.35}, {"charges": "+2/+1", "above_valence_edge_in_hse06_ev": 1.24, "below_conduction_edge_in_hse06_ev": 3.74, "above_valence_edge_in_r2scan_ev": 0.51}, {"charges": "+1/0", "above_valence_edge_in_hse06_ev": 3.9, "below_conduction_edge_in_hse06_ev": 1.07, "above_valence_edge_in_r2scan_ev": 2.89}, {"charges": "0/−1", "above_valence_edge_in_hse06_ev": 2.76, "below_conduction_edge_in_hse06_ev": 2.22, "above_valence_edge_in_r2scan_ev": 1.95}, {"charges": "+3/+1", "above_valence_edge_in_hse06_ev": 1.59, "below_conduction_edge_in_hse06_ev": 3.39, "above_valence_edge_in_r2scan_ev": 0.93}, {"charges": "+1/−1", "above_valence_edge_in_hse06_ev": 3.33, "below_conduction_edge_in_hse06_ev": 1.65, "above_valence_edge_in_r2scan_ev": 2.42}], "vertical_levels": [{"from_charge": "+3", "to_charge": "+2", "above_valence_edge_in_hse06_ev": 3.98, "below_conduction_edge_in_hse06_ev": 1.0}, {"from_charge": "+2", "to_charge": "+3", "above_valence_edge_in_hse06_ev": 0.21, "below_conduction_edge_in_hse06_ev": 4.77}, {"from_charge": "+2", "to_charge": "+1", "above_valence_edge_in_hse06_ev": 2.72, "below_conduction_edge_in_hse06_ev": 2.25}, {"from_charge": "0", "to_charge": "+1", "above_valence_edge_in_hse06_ev": 1.88, "below_conduction_edge_in_hse06_ev": 3.1}, {"from_charge": "0", "to_charge": "−1", "above_valence_edge_in_hse06_ev": 4.02, "below_conduction_edge_in_hse06_ev": 0.96}, {"from_charge": "−1", "to_charge": "0", "above_valence_edge_in_hse06_ev": 1.57, "below_conduction_edge_in_hse06_ev": 3.41}], "u_by_charge_in_hse06_ev": {"+2": -0.7, "+1": 2.66, "0": -1.14}, "states_in_hse06": [{"charge": "+3", "unpaired_electrons": 0, "carriers": "on or beside the defect", "lowest_of_the_charges_tried_at_fermi_levels": "below 1.59 eV", "formation_energy_in_r2scan_ev": -0.48, "correction_included_in_hse06_ev": 1.41, "bonds_of_the_added_Au": "O at 1.92, O at 1.94, O at 1.97, O at 2.07 Å", "unpaired_electrons_tried_in_either_method": [0, 2], "starts": {"HSE06": 1, "r²SCAN": 14}, "largest_force_ev_per_angstrom": 0.03, "relaxed_positions_of_atoms_that_moved_over_0.15_angstrom": {"O1": [5.05, 8.17, 8.01], "O2": [8.87, 9.52, 6.98], "O3": [7.47, 1.99, 3.33], "O4": [1.82, 2.5, 8.71], "O5": [11.0, 0.48, 2.91], "O10": [1.04, 5.34, 6.94], "O16": [10.77, 2.0, 0.63], "O17": [1.35, 7.53, 2.36], "O19": [3.86, 9.65, 10.48], "O20": [6.34, 4.66, 7.55], "O21": [1.4, 7.57, 10.51], "O22": [0.46, 5.15, 1.21], "O23": [4.57, 6.04, 10.45], "O24": [4.3, 9.45, 5.9], "O26": [8.93, 11.56, 9.18], "O27": [6.8, 1.79, 6.18], "O28": [6.34, 4.36, 1.62], "O29": [4.06, 7.05, 5.04], "O30": [5.86, 6.28, 3.49], "O31": [1.96, 0.96, 10.63], "O33": [5.22, 2.49, 0.45], "O34": [10.01, 8.1, 8.89], "O36": [2.6, 9.44, 8.15], "O37": [1.81, 9.96, 1.5], "O39": [8.21, 4.86, 10.2], "O41": [9.28, 8.47, 0.8], "O44": [6.96, 4.5, 4.86], "O46": [0.89, 7.81, 7.26], "O49": [10.17, 6.18, 10.6], "O50": [5.07, 1.1, 9.33], "O51": [4.13, 3.65, 8.88], "O53": [10.16, 3.38, 9.31], "O55": [1.83, 5.23, 9.31], "O56": [7.12, 2.65, 9.03], "O58": [7.27, 7.06, 11.64], "O59": [7.92, 1.47, 0.7], "O60": [2.07, 0.73, 4.07], "O61": [9.73, 5.74, 7.68], "O62": [3.65, 1.13, 1.67], "O63": [4.38, 1.0, 6.93], "O64": [9.51, 4.86, 4.94], "O66": [2.57, 3.59, 0.5], "O68": [10.8, 0.81, 7.28], "O69": [9.24, 3.58, 1.97], "O70": [7.23, 7.02, 8.57], "O71": [0.33, 10.33, 9.3], "O72": [3.76, 6.03, 7.3], "Zr73": [10.82, 9.47, 7.62], "Zr74": [3.03, 7.96, 6.63], "Zr75": [7.34, 9.08, 1.48], "Zr78": [0.33, 6.51, 8.75], "Zr81": [8.54, 7.47, 10.12], "Zr82": [1.53, 1.38, 1.76], "Zr83": [9.89, 4.13, 0.21], "Zr84": [10.78, 4.29, 3.24], "Zr85": [11.18, 1.48, 9.49], "Zr86": [5.35, 11.21, 5.3], "Zr88": [5.81, 1.61, 2.21], "Zr93": [1.88, 9.53, 10.34], "Zr94": [8.0, 6.26, 4.21], "Zr97": [2.35, 5.53, 0.24], "Zr102": [9.25, 1.44, 2.21], "Zr103": [7.06, 8.49, 7.13], "Zr104": [3.52, 2.27, 10.32], "Zr107": [4.46, 10.18, 8.32], "Zr108": [5.3, 6.16, 8.63], "Au109": [6.73, 3.69, 10.78]}}, {"charge": "+2", "unpaired_electrons": 1, "carriers": "on or beside the defect", "formation_energy_in_r2scan_ev": 0.87, "correction_included_in_hse06_ev": 0.88, "bonds_of_the_added_Au": "O at 1.94, O at 2.00, O at 2.17 Å", "atoms_with_most_spin": [{"atom": "Au109", "spin": 0.44}, {"atom": "O28", "spin": 0.29, "from_the_added_atom_angstrom": 2.2, "bonds": "Zr at 2.08, Zr at 2.08, Au at 2.17 Å"}, {"atom": "O56", "spin": 0.1, "from_the_added_atom_angstrom": 2.5, "bonds": "Zr at 2.08, Zr at 2.20, Zr at 2.28, Zr at 2.47 Å"}], "other_minima": [{"uncorrected_energy_over_this_in_hse06_ev": 0.27, "unpaired_electrons": 1}], "unpaired_electrons_tried_in_either_method": [1], "starts": {"HSE06": 2, "r²SCAN": 16}, "largest_force_ev_per_angstrom": 0.023, "relaxed_positions_of_atoms_that_moved_over_0.15_angstrom": {"O1": [5.34, 8.22, 8.4], "O2": [8.83, 9.56, 6.99], "O3": [7.52, 2.14, 3.3], "O5": [10.95, 0.39, 3.11], "O6": [10.37, 8.6, 3.22], "O15": [5.84, 10.65, 1.0], "O16": [10.78, 1.44, 0.76], "O18": [6.59, 10.55, 7.87], "O19": [3.8, 9.63, 10.51], "O21": [1.18, 7.71, 10.62], "O23": [4.71, 5.99, 10.44], "O24": [4.72, 9.28, 6.14], "O26": [8.98, 11.55, 9.22], "O28": [6.85, 4.66, 1.56], "O31": [2.06, 1.03, 10.58], "O33": [5.19, 2.57, 0.8], "O34": [10.11, 8.27, 9.0], "O36": [2.66, 9.13, 8.17], "O37": [1.75, 9.94, 1.5], "O39": [7.46, 5.21, 9.78], "O41": [9.28, 8.65, 0.8], "O43": [6.95, 9.7, 5.2], "O44": [6.97, 4.55, 4.85], "O49": [9.89, 6.3, 10.61], "O53": [9.55, 3.59, 9.89], "O54": [9.32, 5.97, 2.4], "O56": [7.22, 2.4, 8.71], "O58": [7.35, 7.13, 11.57], "O59": [7.81, 1.49, 0.79], "O60": [2.08, 0.71, 4.08], "O62": [3.6, 1.05, 1.68], "O66": [2.59, 3.61, 0.44], "O70": [7.56, 7.16, 8.29], "Zr75": [7.35, 9.13, 1.51], "Zr77": [8.57, 4.19, 8.31], "Zr80": [7.17, 0.71, 10.11], "Zr81": [8.48, 7.83, 10.0], "Zr82": [1.48, 1.26, 1.81], "Zr83": [8.7, 4.81, 0.62], "Zr85": [10.98, 1.56, 9.66], "Zr93": [1.83, 9.61, 10.31], "Zr94": [7.99, 6.28, 4.2], "Zr97": [2.37, 5.5, 0.2], "Zr102": [9.3, 1.43, 2.25], "Zr103": [6.91, 8.63, 7.02], "Zr104": [3.7, 2.15, 10.58], "Zr107": [4.47, 10.06, 8.35], "Zr108": [5.68, 6.19, 8.7], "Au109": [6.36, 3.78, 10.64]}}, {"charge": "+1", "unpaired_electrons": 0, "carriers": "on or beside the defect", "lowest_of_the_charges_tried_at_fermi_levels": "above 1.59 eV and below 3.33 eV", "formation_energy_in_r2scan_ev": 1.39, "correction_included_in_hse06_ev": 0.4, "bonds_of_the_added_Au": "O at 1.93, O at 1.98, Zr at 3.03 Å", "unpaired_electrons_tried_in_either_method": [0, 2], "starts": {"HSE06": 1, "r²SCAN": 16}, "largest_force_ev_per_angstrom": 0.014, "relaxed_positions_of_atoms_that_moved_over_0.15_angstrom": {"O1": [5.34, 8.19, 8.38], "O3": [7.53, 2.16, 3.25], "O4": [1.24, 2.86, 8.59], "O5": [10.97, 0.42, 3.08], "O15": [5.84, 10.68, 1.01], "O16": [10.81, 1.45, 0.74], "O19": [3.85, 9.65, 10.5], "O21": [1.19, 7.75, 10.6], "O23": [4.69, 6.05, 10.49], "O24": [4.73, 9.3, 6.14], "O28": [7.14, 5.09, 2.2], "O30": [5.57, 6.37, 3.57], "O31": [2.13, 1.03, 10.59], "O32": [7.49, -1.3, 10.3], "O33": [5.14, 2.75, 1.0], "O34": [10.13, 8.29, 9.03], "O37": [1.77, 9.94, 1.5], "O39": [7.55, 5.12, 9.84], "O41": [9.26, 8.65, 0.81], "O44": [6.88, 4.53, 4.89], "O49": [9.9, 6.29, 10.62], "O53": [9.72, 3.37, 9.68], "O54": [9.49, 6.06, 2.41], "O58": [7.35, 7.07, 11.53], "O59": [7.85, 1.47, 0.75], "O60": [2.08, 0.7, 4.09], "O62": [3.63, 1.04, 1.69], "O66": [2.56, 3.6, 0.42], "O70": [7.56, 7.14, 8.33], "Zr77": [8.61, 4.11, 8.32], "Zr81": [8.5, 7.85, 10.01], "Zr82": [1.49, 1.26, 1.79], "Zr83": [8.58, 4.99, 0.79], "Zr85": [10.98, 1.63, 9.62], "Zr97": [2.41, 5.5, 0.2], "Zr98": [5.55, 6.25, 1.5], "Zr102": [9.31, 1.44, 2.21], "Zr103": [6.92, 8.59, 7.01], "Zr104": [3.76, 2.18, 10.63], "Zr107": [4.52, 10.04, 8.38], "Zr108": [5.69, 6.16, 8.76], "Au109": [6.37, 3.84, 10.79]}}, {"charge": "0", "unpaired_electrons": 1, "carriers": "on or beside the defect", "formation_energy_in_r2scan_ev": 4.28, "bonds_of_the_added_Au": "O at 2.12, O at 2.22, Zr at 2.74, Zr at 2.78 Å", "atoms_with_most_spin": [{"atom": "Au109", "spin": 0.36}, {"atom": "O33", "spin": 0.23, "from_the_added_atom_angstrom": 2.1, "bonds": "Zr at 2.06, Au at 2.12, Zr at 2.20 Å"}], "other_minima": [{"uncorrected_energy_over_this_in_hse06_ev": 0.06, "unpaired_electrons": 1}], "unpaired_electrons_tried_in_either_method": [1], "starts": {"HSE06": 2, "r²SCAN": 19}, "largest_force_ev_per_angstrom": 0.018, "relaxed_positions_of_atoms_that_moved_over_0.15_angstrom": {"O15": [5.84, 10.93, 1.09], "O24": [4.67, 9.2, 6.18], "O32": [7.33, -1.29, 10.29], "O33": [4.82, 3.24, 1.41], "O39": [7.46, 4.84, 9.87], "O41": [8.95, 8.39, 0.89], "O47": [8.34, 10.47, 2.99], "O53": [9.65, 3.44, 9.72], "O54": [9.51, 5.94, 2.38], "O57": [9.3, 7.39, 5.24], "O58": [6.6, 6.99, 10.7], "O59": [8.42, 0.54, 0.67], "O62": [3.68, 1.09, 1.73], "O64": [9.38, 4.85, 4.65], "O66": [2.29, 3.3, 0.47], "O69": [9.59, 3.36, 1.67], "O70": [7.64, 6.95, 8.23], "Zr75": [7.38, 9.47, 1.59], "Zr81": [8.31, 7.85, 10.02], "Zr83": [8.76, 4.73, 0.54], "Zr88": [5.68, 1.68, 2.44], "Zr103": [6.93, 8.45, 7.01], "Zr104": [3.94, 2.22, 10.71], "Au109": [6.67, 3.19, 11.13]}}, {"charge": "−1", "unpaired_electrons": 0, "carriers": "on or beside the defect", "lowest_of_the_charges_tried_at_fermi_levels": "above 3.33 eV", "formation_energy_in_r2scan_ev": 6.23, "correction_included_in_hse06_ev": -0.26, "bonds_of_the_added_Au": "O at 2.22, Zr at 2.73, Zr at 2.75, Zr at 2.77 Å", "other_minima": [{"uncorrected_energy_over_this_in_hse06_ev": 0.15, "unpaired_electrons": 0}], "unpaired_electrons_tried_in_either_method": [0], "starts": {"HSE06": 2, "r²SCAN": 18}, "largest_force_ev_per_angstrom": 0.027, "relaxed_positions_of_atoms_that_moved_over_0.15_angstrom": {"O1": [5.4, 8.1, 8.44], "O9": [3.52, 4.78, 4.23], "O15": [5.87, 10.97, 1.12], "O24": [4.72, 9.23, 6.23], "O28": [7.35, 5.31, 1.91], "O31": [2.35, 0.93, 10.45], "O32": [7.3, -1.32, 10.34], "O33": [5.06, 3.88, 2.02], "O39": [7.5, 4.83, 9.89], "O41": [8.93, 8.4, 0.92], "O47": [8.36, 10.48, 2.99], "O54": [9.57, 5.97, 2.47], "O56": [7.33, 2.21, 8.46], "O57": [9.31, 7.39, 5.24], "O58": [6.56, 6.87, 10.8], "O59": [8.43, 0.62, 0.64], "O66": [2.38, 3.31, 0.47], "O70": [7.6, 6.96, 8.27], "Zr75": [7.33, 9.49, 1.62], "Zr77": [8.52, 4.14, 8.25], "Zr81": [8.23, 7.81, 10.09], "Zr83": [8.72, 4.7, 0.57], "Zr88": [5.67, 2.04, 2.35], "Zr98": [5.41, 5.9, 1.43], "Zr103": [6.91, 8.46, 7.02], "Zr104": [3.87, 2.14, 10.54], "Au109": [6.42, 3.18, 10.89]}}]}